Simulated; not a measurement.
{"series": "Guests between the atoms in YF3 (Pnma)", "what_changes": "the guest", "about": "These values are gathered from the members' own records, and the series may have further members that aren't given here. A pair of members is compared in the methods that have both. The methods disagree on it if two put it in opposite orders, each by more than any stated margin, and it's otherwise too close to tell if one is within that margin. Signs are counted likewise. A percentage is null where the mean size is within the margin. Agreement between methods doesn't show that they're right.", "quantities": [{"quantity": "the donor level, at which it stops being positive, in eV below the conduction-band bottom", "methods_and_checks": ["Each member is one guest atom in a supercell at one k-point, corrected for the cell's size, and usually by a larger cell in r²SCAN, which in narrow gaps has four. With VASP its structures were searched for in PBEsol and relaxed in r²SCAN, with rVV10 where that is named. The hybrids HSE06 and DD-RSH-CAM, in our DFT code, start mainly from those and from each other's, and r²SCAN's levels are set against HSE06's band edges, so the three aren't independent. Spin–orbit coupling is left out. Where an element has several sites, members may be on different ones. A value that isn't settled is left out, and the members' own records have further doubts. On 104 measured levels r²SCAN was 14% of the gap off on average, which passed our mark. It missed on 3d metals on a site and in Ge. On 105 measured levels HSE06 was 13% of the gap off on average, which passed our mark. It missed on 3d metals on a site, on interstitials and in Ge. On 98 measured levels DD-RSH-CAM was 16% of the gap off on average, which passed our mark. It missed on 3d metals on a site, on interstitials, in Ge, on single acceptors, on interstitial hydrogen and on 3d metals. The tests of the method as it's run here weren't blind: the calculation, and our rules for which values count, were refined after results on those cases had been seen, though nothing was fitted to them. In earlier blind tests against measurement, all three passed our mark on hydrogen and missed it on single donors, and r²SCAN passed it on 3d metals and missed it on single acceptors. A level in the gap is never negative, so the tally of signs says nothing here."], "members": [{"member": "C", "note": "It is (+2/0) in HSE06 and DD-RSH-CAM. At a charge of −3 and −4 it has taken one F's site in r²SCAN, so the atom without a site is the host's.", "r²SCAN": 5.26, "HSE06": 5.0, "DD-RSH-CAM": 5.85}, {"member": "P", "note": "It was also given starting structures that our other runs suggested, which other members may have lacked. At a charge of −1 it has taken one F's site in r²SCAN, so the atom without a site is the host's.", "r²SCAN": 4.8, "HSE06": 4.59, "DD-RSH-CAM": 5.59}, {"member": "Ar", "note": "None is counted, though there may be one, in r²SCAN. It isn't settled in HSE06 and DD-RSH-CAM. At a charge of +2, +1, 0, −2 and −4 it has taken one F's site in r²SCAN, so the atom without a site is the host's. Its charges are probably the host's."}], "agreement": {"margin": 0.05, "all methods": {"on_each_member's_sign": {"agree": 2, "disagree": 0}, "on_each_pair's_order": {"agree": 1, "disagree": 0}}, "HSE06 against r²SCAN": {"on_each_member's_sign": {"agree": 2, "disagree": 0}, "on_each_pair's_order": {"agree": 1, "disagree": 0}, "mean_difference": -0.235, "mean_absolute_difference_as_percent_of_the_mean_size": 4.7, "mean_absolute_difference_in_changes_between_members_as_percent_of_their_mean_size": 10.9}, "DD-RSH-CAM against r²SCAN": {"on_each_member's_sign": {"agree": 2, "disagree": 0}, "on_each_pair's_order": {"agree": 1, "disagree": 0}, "mean_difference": 0.69, "mean_absolute_difference_as_percent_of_the_mean_size": 13.7, "mean_absolute_difference_in_changes_between_members_as_percent_of_their_mean_size": 43.5}}}, {"quantity": "the acceptor level, at which it turns negative, in eV above the valence-band top", "methods_and_checks": ["Each member is one guest atom in a supercell at one k-point, corrected for the cell's size, and usually by a larger cell in r²SCAN, which in narrow gaps has four. With VASP its structures were searched for in PBEsol and relaxed in r²SCAN, with rVV10 where that is named. The hybrids HSE06 and DD-RSH-CAM, in our DFT code, start mainly from those and from each other's, and r²SCAN's levels are set against HSE06's band edges, so the three aren't independent. Spin–orbit coupling is left out. Where an element has several sites, members may be on different ones. A value that isn't settled is left out, and the members' own records have further doubts. On 104 measured levels r²SCAN was 14% of the gap off on average, which passed our mark. It missed on 3d metals on a site and in Ge. On 105 measured levels HSE06 was 13% of the gap off on average, which passed our mark. It missed on 3d metals on a site, on interstitials and in Ge. On 98 measured levels DD-RSH-CAM was 16% of the gap off on average, which passed our mark. It missed on 3d metals on a site, on interstitials, in Ge, on single acceptors, on interstitial hydrogen and on 3d metals. The tests of the method as it's run here weren't blind: the calculation, and our rules for which values count, were refined after results on those cases had been seen, though nothing was fitted to them. In earlier blind tests against measurement, all three passed our mark on hydrogen and missed it on single donors, and r²SCAN passed it on 3d metals and missed it on single acceptors. A level in the gap is never negative, so the tally of signs says nothing here."], "members": [{"member": "C", "note": "At a charge of −3 and −4 it has taken one F's site in r²SCAN, so the atom without a site is the host's.", "r²SCAN": 6.21, "HSE06": 6.45, "DD-RSH-CAM": 8.98}, {"member": "P", "note": "It was also given starting structures that our other runs suggested, which other members may have lacked. At a charge of −1 it has taken one F's site in r²SCAN, so the atom without a site is the host's.", "r²SCAN": 6.17, "HSE06": 6.21, "DD-RSH-CAM": 8.54}, {"member": "Ar", "note": "It is (0/−2) in each method. At a charge of +2, +1, 0, −2 and −4 it has taken one F's site in r²SCAN, so the atom without a site is the host's. Its charges are probably the host's.", "r²SCAN": 9.04, "HSE06": 9.08, "DD-RSH-CAM": 11.52}], "agreement": {"margin": 0.05, "all methods": {"on_each_member's_sign": {"agree": 3, "disagree": 0}, "on_each_pair's_order": {"agree": 2, "disagree": 0, "too_close_to_tell": 1}}, "HSE06 against r²SCAN": {"on_each_member's_sign": {"agree": 3, "disagree": 0}, "on_each_pair's_order": {"agree": 2, "disagree": 0, "too_close_to_tell": 1}, "mean_difference": 0.107, "mean_absolute_difference_as_percent_of_the_mean_size": 1.5, "mean_absolute_difference_in_changes_between_members_as_percent_of_their_mean_size": 7.0}, "DD-RSH-CAM against r²SCAN": {"on_each_member's_sign": {"agree": 3, "disagree": 0}, "on_each_pair's_order": {"agree": 2, "disagree": 0, "too_close_to_tell": 1}, "mean_difference": 2.54, "mean_absolute_difference_as_percent_of_the_mean_size": 35.6, "mean_absolute_difference_in_changes_between_members_as_percent_of_their_mean_size": 13.9}}}, {"quantity": "formation energy from the elements at 0 K, with the Fermi level in mid-gap, in eV", "methods_and_checks": ["The guest comes from its element at 0 K, and any atom that it replaces returns to its own, so no compound limits their chemical potentials. The Fermi level is in the middle of HSE06's gap, and each method has its own lowest charge there. The elements have r²SCAN's structures and magnetic orders in each method, but for weak moments and moves worth under 0.05 eV, and any change that r²SCAN found in a larger supercell is added in each. Unless it's noted otherwise, the r²SCAN and rev-vdW-DF2 values are VASP's, shifted by our DFT code's difference from it on single points in r²SCAN. The HSE06 value comes from the same code and supercells as its levels, with no dispersion forces. The rev-vdW-DF2 value comes from single points in VASP on r²SCAN's structures and spins, at each charge within 0.5 eV of the lowest in r²SCAN. HSE06's and rev-vdW-DF2's formation energies haven't been checked against measurements."], "members": [{"member": "C", "note": "At a charge of −3 and −4 it has taken one F's site in r²SCAN, so the atom without a site is the host's.", "r²SCAN": 8.26, "rev-vdW-DF2": 8.34}, {"member": "P", "note": "It was also given starting structures that our other runs suggested, which other members may have lacked. At a charge of −1 it has taken one F's site in r²SCAN, so the atom without a site is the host's.", "r²SCAN": 6.27, "HSE06": 6.18, "rev-vdW-DF2": 5.95}, {"member": "Ar", "note": "At a charge of +2, +1, 0, −2 and −4 it has taken one F's site in r²SCAN, so the atom without a site is the host's. Its charges are probably the host's.", "r²SCAN": 5.26, "HSE06": 5.52, "rev-vdW-DF2": 5.14}], "agreement": {"margin": 0.1, "all methods": {"on_each_member's_sign": {"agree": 3, "disagree": 0}, "on_each_pair's_order": {"agree": 3, "disagree": 0}}, "rev-vdW-DF2 against r²SCAN": {"on_each_member's_sign": {"agree": 3, "disagree": 0}, "on_each_pair's_order": {"agree": 3, "disagree": 0}, "mean_difference": -0.12, "mean_absolute_difference_as_percent_of_the_mean_size": 2.6, "mean_absolute_difference_in_changes_between_members_as_percent_of_their_mean_size": 13.3}, "HSE06 against r²SCAN": {"on_each_member's_sign": {"agree": 2, "disagree": 0}, "on_each_pair's_order": {"agree": 1, "disagree": 0}, "mean_difference": 0.085, "mean_absolute_difference_as_percent_of_the_mean_size": 3.0, "mean_absolute_difference_in_changes_between_members_as_percent_of_their_mean_size": 34.7}}}, {"quantity": "its charge with the Fermi level in mid-gap", "methods_and_checks": ["Each member is one guest atom in a supercell at one k-point, corrected for the cell's size, and usually by a larger cell in r²SCAN, which in narrow gaps has four. With VASP its structures were searched for in PBEsol and relaxed in r²SCAN, with rVV10 where that is named. The hybrids HSE06 and DD-RSH-CAM, in our DFT code, start mainly from those and from each other's, and r²SCAN's levels are set against HSE06's band edges, so the three aren't independent. Spin–orbit coupling is left out. Where an element has several sites, members may be on different ones. A value that isn't settled is left out, and the members' own records have further doubts. On 104 measured levels r²SCAN was 14% of the gap off on average, which passed our mark. It missed on 3d metals on a site and in Ge. On 105 measured levels HSE06 was 13% of the gap off on average, which passed our mark. It missed on 3d metals on a site, on interstitials and in Ge. On 98 measured levels DD-RSH-CAM was 16% of the gap off on average, which passed our mark. It missed on 3d metals on a site, on interstitials, in Ge, on single acceptors, on interstitial hydrogen and on 3d metals. The tests of the method as it's run here weren't blind: the calculation, and our rules for which values count, were refined after results on those cases had been seen, though nothing was fitted to them. In earlier blind tests against measurement, all three passed our mark on hydrogen and missed it on single donors, and r²SCAN passed it on 3d metals and missed it on single acceptors. In the tallies, a charge of 0 or two equal charges count as too close to tell."], "members": [{"member": "C", "note": "At a charge of −3 and −4 it has taken one F's site in r²SCAN, so the atom without a site is the host's.", "r²SCAN": 0.0}, {"member": "P", "note": "It was also given starting structures that our other runs suggested, which other members may have lacked. At a charge of −1 it has taken one F's site in r²SCAN, so the atom without a site is the host's.", "r²SCAN": 1.0, "HSE06": 1.0, "DD-RSH-CAM": 3.0}, {"member": "Ar", "note": "At a charge of +2, +1, 0, −2 and −4 it has taken one F's site in r²SCAN, so the atom without a site is the host's. Its charges are probably the host's.", "r²SCAN": 0.0, "HSE06": 0.0, "DD-RSH-CAM": 0.0}], "agreement": {"all methods": {"on_each_member's_sign": {"agree": 1, "disagree": 0, "too_close_to_tell": 1}, "on_each_pair's_order": {"agree": 1, "disagree": 0}}, "HSE06 against r²SCAN": {"on_each_member's_sign": {"agree": 1, "disagree": 0, "too_close_to_tell": 1}, "on_each_pair's_order": {"agree": 1, "disagree": 0}, "mean_difference": 0.0, "mean_absolute_difference_as_percent_of_the_mean_size": 0.0, "mean_absolute_difference_in_changes_between_members_as_percent_of_their_mean_size": 0.0}, "DD-RSH-CAM against r²SCAN": {"on_each_member's_sign": {"agree": 1, "disagree": 0, "too_close_to_tell": 1}, "on_each_pair's_order": {"agree": 1, "disagree": 0}, "mean_difference": 1.0, "mean_absolute_difference_as_percent_of_the_mean_size": 200.0, "mean_absolute_difference_in_changes_between_members_as_percent_of_their_mean_size": 200.0}}}, {"quantity": "the distance from the guest to its nearest atom at that charge, in Å", "methods_and_checks": ["It is VASP's, in the first supercell, after a search in PBEsol, and wasn't checked against measurement. Each functional relaxes from the last one's structure, and stops once it's predicted to gain under 8 meV more (16 in r²SCAN, after its first step), so distances may be a few hundredths of an Å off its own minimum, or still the last one's."], "members": [{"member": "C", "note": "At a charge of −3 and −4 it has taken one F's site in r²SCAN, so the atom without a site is the host's.", "r²SCAN": 1.43}, {"member": "P", "note": "It was also given starting structures that our other runs suggested, which other members may have lacked. At a charge of −1 it has taken one F's site in r²SCAN, so the atom without a site is the host's.", "r²SCAN": 1.79}, {"member": "Ar", "note": "At a charge of +2, +1, 0, −2 and −4 it has taken one F's site in r²SCAN, so the atom without a site is the host's. Its charges are probably the host's.", "r²SCAN": 2.62}]}]}